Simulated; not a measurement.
{"formula": "BaSrMo2O8", "space_group": "I-4m2", "property": "elastic stiffness", "method": {"name": "r²SCAN, from the stresses under strains of about 1% with the atoms relaxed, at 0 K", "program": "dft", "known_error": "In our tests of r²SCAN on semiconductors and insulators without moments, the bulk modulus was typically 6% from the measured one (167 crystals), and the shear modulus 4%, mostly too high (57)."}, "notes": ["The constants are the independent ones, in Voigt's notation, with x along a and y in the plane of a and b.", "The first three moduli are a polycrystal's, as Hill's means of Reuss's and Voigt's bounds, and they give the sound speeds and the Debye temperature. The hydrostatic bulk modulus is a single crystal's, in the limit of zero pressure. The minimum conductivity is Cahill's estimate of what vibrations alone would carry in the same solid fully disordered, at high temperature, and isn't the crystal's.", "An elastically stable crystal can still have unstable vibrations.", "The remaining notes are on the crystal's structure and ground state.", "In a wide-gap oxide of Ti, V, Nb, Ta, Mo or W, the gap in r²SCAN is typically 0 to 15% below the measured edge of absorption, by our tests."], "caution": "Some of these results are doubtful; see the notes after them.", "structure": {"cell": {"a": 7.859, "c": 6.988}, "sites": [["Ba", "2a", 0, 0, 0], ["Sr", "2c", 0, 0.5, 0.25], ["Mo", "2b", 0, 0, 0.5], ["Mo", "2d", 0, 0.5, 0.75], ["O", "8i", 0.18, 0, 0.6526], ["O", "8i", 0.3255, 0, 0.0907]], "relaxed_in": "r²SCAN", "starting_structure": "a calculated one from the Alexandria database"}, "values": {"bulk_modulus_GPa": 60.2, "shear_modulus_GPa": 17.1, "young_modulus_GPa": 46.7, "poisson_ratio": 0.37, "elastically_stable": true, "elastic_constants_GPa": {"C11": 112, "C12": 20.5, "C13": 35.5, "C33": 143, "C44": 17.9, "C66": 2.2}, "density_g_per_cm3": 4.19, "hydrostatic_bulk_modulus_GPa": 59.3, "bulk_modulus_bounds_GPa": [59.3, 61.1], "shear_modulus_bounds_GPa": [8.2, 25.9], "universal_anisotropy_index": 11, "bulk_over_shear_modulus": 3.53, "young_moduli_along_x_y_z_GPa": [101, 101, 124], "linear_compressibilities_along_x_y_z_per_TPa": [6.57, 6.57, 3.72], "longitudinal_sound_speed_km_per_s": 4.45, "transverse_sound_speed_km_per_s": 2.02, "mean_sound_speed_km_per_s": 2.27, "debye_temperature_K": 258, "minimum_lattice_thermal_conductivity_W_per_m_K": 0.69}, "ground_state": {"method": "r²SCAN", "program": "dft", "energy_above_hull_meV_per_atom": 50, "magnetic_order": "none"}, "notes_on_the_results": {"notes": ["The crystal is so anisotropic that its polycrystal's shear modulus, and what follows from that, is only a rough guide."]}, "run_times": {"this_property": ["r²SCAN relaxation in a fixed cell for the elastic constants, 4 runs (12 atoms, 5×5×5 k-mesh): from 12 s (3 steps) to 23 s (5 steps) on 16 vCPUs (AMD EPYC), summing to 72 s.", "r²SCAN relaxation in a fixed cell for the elastic constants (12 atoms, 5×5×5 k-mesh, 1 step): 17 s on 4 vCPUs (AMD EPYC).", "Together these used 20 vCPU-minutes."]}}